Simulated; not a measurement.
{"formula": "V8Pt", "space_group": "I4/mmm", "property": "plasma frequency and Fermi velocity", "method": {"name": "r²SCAN", "program": "The DFT code and BoltzTraP2 26.3.1", "known_error": "In our tests on 28 metals, its plasma frequencies missed the measured ones by 13% in the median and were mostly too high, most of all in the magnets Fe and FeSn, at 1.7 and 2.6 times the measured."}, "notes": ["BoltzTraP2 interpolated the bands from 1170 irreducible k-points. The sums over the Fermi surface are at 300 K, without spin–orbit coupling. The plasma frequency is Drude's, unscreened. All electrons are taken to have one mean free path λ, which isn't calculated. Correlations that make electrons heavier are left out."], "structure": {"cell": {"a": 8.892, "c": 3.046}, "sites": [["V", "8h", 0.3289, 0.3289, 0], ["V", "8i", 0.334, 0, 0], ["Pt", "2a", 0, 0, 0]], "relaxed_in": "r²SCAN", "starting_structure": "a calculated one from the Alexandria database"}, "values": {"plasma_frequency_eV": 4.6, "rms_fermi_velocity_1e5_m_per_s": 3.35, "resistivity_times_mean_free_path_1e-16_ohm_m2": 8.38, "lowest_plasma_frequency_eV": 4.04, "highest_plasma_frequency_eV": 5.57, "resistivity_times_mean_free_path_along_best_axis_1e-16_ohm_m2": 5.49, "resistivity_times_mean_free_path_along_worst_axis_1e-16_ohm_m2": 11.4}, "ground_state": {"method": "r²SCAN", "program": "dft", "energy_above_hull_meV_per_atom": 24, "magnetic_order": "none"}, "notes_on_the_results": {"notes": ["The plasma frequency is 4.04 eV in the ab plane and 5.57 along c, with a root mean square of 4.60.", "The resistivity times λ is 11.4 × 10⁻¹⁶ Ω m² in the ab plane and 5.49 along c, with a harmonic mean of 8.38."]}, "run_times": {"this_property": ["r²SCAN single point with band energies (9 atoms, 375 k-points, bands at 78 k-points): 12 s on 4 vCPUs (AMD EPYC).", "r²SCAN single point with band energies, 6 runs (9 atoms, 375 k-points): from 9 s (bands at 430 k-points) to 20 s (bands at 1,170 k-points) on 16 vCPUs (AMD EPYC), summing to 74 s.", "BoltzTraP2, band interpolation and Boltzmann transport, 4 runs (9 atoms, 11 bands): from 7 s (78 irreducible k-points) to 21 s (1,170 irreducible k-points) on 4 vCPUs (AMD EPYC), summing to 44 s.", "Together these used 23 vCPU-minutes."]}}